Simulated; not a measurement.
{"material": "TaRuSi", "space_group": "Ima2 (46)", "method": "Plane-wave PAW DFT in our DFT code, on a perfect, fully ordered crystal, which may really be disordered, or stable only at another pressure or temperature. The main method, r²SCAN, relaxed it at 0 K within its space group, and searched its primitive cell for a lower electronic or magnetic state. Its Fermi surface is in r²SCAN, PBEsol, LAK (the meta-GGA of Lebeda, Aschebrock and Kümmel), HSE06 and r²SCAN with spin–orbit coupling, all from that structure and any moments, with no further search. Spin–orbit coupling is left out unless it's named. The interpolated bands were cut into sheets at a row of energies, for a thermal mean at 295 K, and Chambers's formula was summed over the electrons' semiclassical orbits on them, without magnetic breakdown. Except in any section on phonons, the scattering isn't calculated. Every state is assumed to have either the same mean free path λ or the same relaxation time, whose size then cancels from the weak-field Hall coefficient. In r²SCAN, PBEsol, LAK and r²SCAN with spin–orbit coupling the sheets are the program's coarser ones, since the run with the usual ones failed. The Hall tensors for assumed scattering in r²SCAN, PBEsol, LAK and r²SCAN with spin–orbit coupling, at 295 K, and any bands' parts of them, come instead from further runs, in which our own code summed the weak-field limit of Chambers's formula over the sheets' triangles, with no orbits. Those sheets were cut at the usual accuracy, though in r²SCAN with spin–orbit coupling without the program's optional refinement.", "definitions": "The Hall tensor R is that of E = (R B) × J, and is negative for electrons. Its mean is a third of its trace. The Hall density is 1/|eR|, from that mean, and counts the carriers only for a single round pocket. ρλ is the resistivity times an equal path, and its mean is that of the mean conductivity. The Hall mobility is the size of the mean R over the mean resistivity, so in an anisotropic metal it mixes directions. It's left out where the anisotropy is extreme, or puts it above the mobility for every choice of axes. The ballistic conductance is per area of the named plane. x lies along a, y in the plane of a and b, and z at right angles to both.", "tests": "Our tests, as shares of a Hall tensor's largest component (or of 0.5e-10 m³/C, if that is more), for assumed scattering: in the main method, finer meshes and sheets moved about 4,000 metals' tensors at 0 K by a median 0.3%, about one in 100 by over 10%, and the worst by 56%. Our own sum over the triangles stands in for the orbits where the usual sheets failed, where ρλ differs over tenfold between directions, or where the tensors at 0 and 295 K lie very far apart. In PBEsol, VASP with BoltzTraP2 repeated 131 cells of up to 8 atoms within a median 2.5% for equal paths and 5% for equal times, though a tenth were over about 20% off, and the worst 73%. The finer settings moved the mean transverse magnetoresistance at 100 T nm by a median 0.3% of itself and up to 20%, where it's over 0.001%. HSE06's k-mesh is twice as coarse as the others', and neither it nor the phonons' meshes were tested.", "lab_check": "Our Hall coefficients missed their lab check, which was fixed beforehand for equal paths. In 15 nonmagnetic compounds at room temperature, two of them silicides and none an aluminide, the main method's differed from the measured ones by a median 59%, with one sign wrong, and 5 of 14 elements' signs were wrong too. For equal times the compounds' differed by 57%, with no sign wrong. With the phonons' own scattering they differed by 39%, with no sign wrong, in the 14 that gave a value. Most of the measurements are of films or were read off figures, and three doubtful ones were left out. Other studies of three of our worst misses, which we looked for only afterwards, differ from those used by up to tenfold and lie nearer to ours, so these figures may overstate our errors up to twofold.", "series": ["Crystals in Ima2 with 2+4 Ru, 2+4 Si and 2+2+2 X in the primitive cell: Hall coefficients"], "doubts": ["Some of these results are doubtful; see the notes after them."], "with_the_phonons'_scattering": "Its phonons weren't calculated, so its stability is unchecked too.", "Hall_coefficient_at_295_K_for_assumed_scattering_1e-10_m3_C": {"r²SCAN": {"equal_mean_free_paths": {"field along a": -16.6, "field along b": -5.5, "field along c": -3.47, "mean": -8.52}, "equal_relaxation_times": {"field along a": -13.5, "field along b": -5.68, "field along c": 0.032, "mean": -6.4}}, "PBEsol": {"equal_mean_free_paths": {"field along a": -17.1, "field along b": -5.08, "field along c": -3.07, "mean": -8.42}, "equal_relaxation_times": {"field along a": -14.1, "field along b": -5.13, "field along c": 0.275, "mean": -6.32}}, "LAK": {"equal_mean_free_paths": {"field along a": -14.6, "field along b": -6.26, "field along c": -3.91, "mean": -8.26}, "equal_relaxation_times": {"field along a": -12.1, "field along b": -6.53, "field along c": -0.154, "mean": -6.26}}, "HSE06": {"equal_mean_free_paths": {"field along a": -8.93, "field along b": -7.83, "field along c": -6.32, "mean": -7.69}, "equal_relaxation_times": {"field along a": -4.09, "field along b": -6.91, "field along c": -1.36, "mean": -4.12}}, "r²SCAN with spin–orbit coupling": {"equal_mean_free_paths": {"field along a": -7.81, "field along b": -5.36, "field along c": -3.23, "mean": -5.47}, "equal_relaxation_times": {"field along a": -4.75, "field along b": -5.39, "field along c": -0.328, "mean": -3.49}}}, "its_mean_for_equal_paths": {"sign": "All 5 methods with a value have it negative, though they share that assumption.", "range_across_methods_1e-10_m3_C": 3.05, "as_percent_of_their_mean_size": 40.0}, "from_that_mean": {"r²SCAN": {"sign": "as of electrons", "Hall_density_1e22_per_cm3": 0.733, "Hall_density_per_atom": 0.106, "Hall_mobility_for_each_nm_of_path_cm2_V_s": 3.3}, "PBEsol": {"sign": "as of electrons", "Hall_density_1e22_per_cm3": 0.741, "Hall_density_per_atom": 0.108, "Hall_mobility_for_each_nm_of_path_cm2_V_s": 3.34}, "LAK": {"sign": "as of electrons", "Hall_density_1e22_per_cm3": 0.756, "Hall_density_per_atom": 0.11, "Hall_mobility_for_each_nm_of_path_cm2_V_s": 3.13}, "HSE06": {"sign": "as of electrons", "Hall_density_1e22_per_cm3": 0.811, "Hall_density_per_atom": 0.118, "Hall_mobility_for_each_nm_of_path_cm2_V_s": 2.71}, "r²SCAN with spin–orbit coupling": {"sign": "as of electrons", "Hall_density_1e22_per_cm3": 1.14, "Hall_density_per_atom": 0.166, "Hall_mobility_for_each_nm_of_path_cm2_V_s": 2.03}}, "by_band_in_r²SCAN_for_equal_paths": {"about": "The bands near the Fermi level, upwards in energy, but for those with next to no part. Two that a screw axis sticks together on a face of the zone count as one.", "bands": [{"percent_of_the_conductivity": 2.8, "part_of_the_mean_Hall_coefficient_1e-10_m3_C": 1.38}, {"percent_of_the_conductivity": 42.7, "part_of_the_mean_Hall_coefficient_1e-10_m3_C": 1.54}, {"percent_of_the_conductivity": 41.7, "part_of_the_mean_Hall_coefficient_1e-10_m3_C": -1.38}, {"percent_of_the_conductivity": 12.2, "part_of_the_mean_Hall_coefficient_1e-10_m3_C": -9.54}, {"percent_of_the_conductivity": 0.6, "part_of_the_mean_Hall_coefficient_1e-10_m3_C": -0.528}]}, "magnetoresistance": {"about": "The rise of the resistivity in a field, in % and to no finer than 0.001, for equal paths. It depends only on the field times the path. A mean is over fields and currents along x, y and z. These values have no lab check.", "transverse_mean": {"r²SCAN": {"100 T nm": 2.9, "1000 T nm": 98.0}, "PBEsol": {"100 T nm": 3.0, "1000 T nm": 100.0}, "LAK": {"100 T nm": 2.6, "1000 T nm": 91.0}, "HSE06": {"100 T nm": 2.2, "1000 T nm": 78.0}, "r²SCAN with spin–orbit coupling": {"100 T nm": 3.0, "1000 T nm": 98.0}}, "longitudinal_mean": {"r²SCAN": {"100 T nm": 0.89, "1000 T nm": 19.0}, "PBEsol": {"100 T nm": 0.94, "1000 T nm": 19.0}, "LAK": {"100 T nm": 0.82, "1000 T nm": 19.0}, "HSE06": {"100 T nm": 0.56, "1000 T nm": 14.0}, "r²SCAN with spin–orbit coupling": {"100 T nm": 1.0, "1000 T nm": 22.0}}, "in_r²SCAN_at_100_T_nm": {"field along x": {"current along x": 0.12, "current along y": 2.8, "current along z": 2.4}, "field along y": {"current along x": 0.51, "current along y": 1.1, "current along z": 4.0}, "field along z": {"current along x": 0.65, "current along y": 6.8, "current along z": 1.5}}}, "Fermi_surface": {"r²SCAN": {"rho_lambda_1e-16_ohm_m2": {"along a": 12.7, "along b": 47.1, "along c": 60.4, "mean": 25.8}, "mean_speed_1e5_m_s": 2.15, "ballistic_conductance_1e15_S_m2": {"(001)": 0.168, "(100)": 0.452, "(010)": 0.188, "(110)": 0.397, "(101)": 0.327, "(011)": 0.182, "(111)": 0.311}}, "PBEsol": {"rho_lambda_1e-16_ohm_m2": {"along a": 12.5, "along b": 44.5, "along c": 59.4, "mean": 25.2}, "mean_speed_1e5_m_s": 2.11, "ballistic_conductance_1e15_S_m2": {"(001)": 0.17, "(100)": 0.46, "(010)": 0.197, "(110)": 0.406, "(101)": 0.334, "(011)": 0.185, "(111)": 0.319}}, "LAK": {"rho_lambda_1e-16_ohm_m2": {"along a": 12.9, "along b": 50.7, "along c": 61.5, "mean": 26.4}, "mean_speed_1e5_m_s": 2.19, "ballistic_conductance_1e15_S_m2": {"(001)": 0.164, "(100)": 0.446, "(010)": 0.177, "(110)": 0.39, "(101)": 0.323, "(011)": 0.177, "(111)": 0.306}}, "HSE06": {"rho_lambda_1e-16_ohm_m2": {"along a": 13.6, "along b": 66.2, "along c": 59.8, "mean": 28.4}, "mean_speed_1e5_m_s": 2.77, "ballistic_conductance_1e15_S_m2": {"(001)": 0.163, "(100)": 0.42, "(010)": 0.149, "(110)": 0.365, "(101)": 0.305, "(011)": 0.168, "(111)": 0.287}}, "r²SCAN with spin–orbit coupling": {"rho_lambda_1e-16_ohm_m2": {"along a": 12.9, "along b": 53.8, "along c": 63.3, "mean": 26.9}, "mean_speed_1e5_m_s": 2.06, "ballistic_conductance_1e15_S_m2": {"(001)": 0.163, "(100)": 0.443, "(010)": 0.174, "(110)": 0.385, "(101)": 0.317, "(011)": 0.172, "(111)": 0.3}}}, "at_0_K": {"Hall_coefficient_1e-10_m3_C": {"r²SCAN": {"equal_mean_free_paths": {"field along a": -21.9, "field along b": -4.98, "field along c": -7.36, "mean": -11.4}, "equal_relaxation_times": {"field along a": -23.9, "field along b": -5.52, "field along c": -3.04, "mean": -10.8}}}, "largest_change_of_a_component_with_finer_meshes_and_sheets_in_r²SCAN": {"equal_mean_free_paths": {"1e-10_m3_C": 0.18, "percent_of_the_largest_component": 0.8}, "equal_relaxation_times": {"1e-10_m3_C": 0.14, "percent_of_the_largest_component": 0.6}}}, "copper_calculated_likewise": {"Hall_coefficient_at_295_K_1e-10_m3_C": {"with_the_phonons'_scattering": {"r²SCAN": -0.399, "PBEsol": -0.389, "RPBE": -0.477}, "equal_mean_free_paths": {"r²SCAN": -0.357, "PBEsol": -0.358, "LAK": -0.35, "HSE06": -0.375}, "equal_relaxation_times": {"r²SCAN": -0.452, "PBEsol": -0.453, "LAK": -0.444, "HSE06": -0.472}}, "transverse_magnetoresistance_at_100_T_nm_percent": {"r²SCAN": 0.027, "PBEsol": 0.027, "LAK": 0.027, "HSE06": 0.028}}, "structure_in_r²SCAN": {"conventional_cell": {"lengths_A": [7.254, 11.1412, 6.4695], "angles_deg": [90.0, 90.0, 90.0]}, "primitive_vectors_A": [[-3.627, 5.5706, 3.2348], [3.627, -5.5706, 3.2348], [3.627, 5.5706, -3.2348]], "fractional_sites": [["Ta", 0.0008, 0.25, 0.2509], ["Ta", 0.9991, 0.75, 0.7491], ["Ta", 0.5805, 0.6113, 0.4692], ["Ta", 0.1421, 0.1113, 0.5308], ["Ta", 0.5721, 0.1257, 0.9464], ["Ta", 0.1793, 0.6257, 0.0536], ["Ru", 0.3323, 0.3323, 0.0], ["Ru", 0.3323, 0.8323, 0.5], ["Ru", 0.8288, 0.2375, 0.6572], ["Ru", 0.5803, 0.1715, 0.3428], ["Ru", 0.5803, 0.7375, 0.9088], ["Ru", 0.8288, 0.6715, 0.0912], ["Si", 0.6122, 0.8337, 0.2785], ["Si", 0.5552, 0.3337, 0.7215], ["Si", 0.2467, 0.5832, 0.6702], ["Si", 0.9129, 0.5765, 0.3298], ["Si", 0.9129, 0.0832, 0.8365], ["Si", 0.2467, 0.0765, 0.1635]]}, "notes_on_the_results": {"doubts": ["In HSE06 the program warned of a possible lower state, with a gap or unpaired spins, though true metals can get that warning too. None was searched for.", "In r²SCAN its ρλ differs 4.7-fold between directions, so a polycrystal's Hall coefficient can lie far from this mean."]}, "run_times": ["relaxation of the crystal in our DFT code, with no result as it ran out of memory: 347 s on 32 vCPUs (AMD EPYC).", "r²SCAN relaxation of the crystal, with a search for lower electronic states, in our DFT code (18 atoms): 226 s on one H100.", "r²SCAN Fermi sheets at 295 K, with their orbits in a magnetic field, in our DFT code, in which at least one calculation stopped for want of memory: 267 s on 16 vCPUs (AMD EPYC).", "r²SCAN Fermi sheets at 295 K, with their orbits in a magnetic field, in our DFT code (18 atoms): 207 s on 16 vCPUs (Intel Xeon).", "r²SCAN Fermi sheets at 0 K, with their orbits in a magnetic field, in our DFT code, 2 runs (18 atoms): 134 to 1,097 s each on 16 vCPUs (AMD EPYC, Intel Xeon).", "PBEsol Fermi sheets at 295 K, with their orbits in a magnetic field, in our DFT code, in which at least one calculation stopped for want of memory: 517 s on 16 vCPUs (AMD EPYC 9755).", "PBEsol Fermi sheets at 295 K, with their orbits in a magnetic field, in our DFT code (18 atoms): 198 s on 16 vCPUs (AMD EPYC 9755).", "LAK Fermi sheets at 295 K, with their orbits in a magnetic field, in our DFT code, in which at least one calculation stopped for want of memory: 558 s on 16 vCPUs (Intel Xeon).", "LAK Fermi sheets at 295 K, with their orbits in a magnetic field, in our DFT code (18 atoms): 209 s on 16 vCPUs (Intel Xeon).", "HSE06 Fermi sheets at 295 K, with their orbits in a magnetic field, in our DFT code (18 atoms): 1,245 s on 16 vCPUs (Intel Xeon).", "r²SCAN with spin–orbit coupling Fermi sheets at 295 K, with their orbits in a magnetic field, in our DFT code, in which at least one calculation stopped for want of memory, 2 runs: 751 to 854 s each on 16 vCPUs (Intel Xeon).", "r²SCAN with spin–orbit coupling Fermi sheets at 295 K, with their orbits in a magnetic field, in our DFT code (18 atoms): 258 s on 32 vCPUs (AMD EPYC).", "r²SCAN Fermi sheets at 295 K, for the sum over their triangles, in our DFT code (18 atoms): 1,527 s on 16 vCPUs (Intel Xeon).", "PBEsol Fermi sheets at 295 K, for the sum over their triangles, in our DFT code, 2 runs (18 atoms): 147 to 765 s each on 16 vCPUs (AMD EPYC).", "LAK Fermi sheets at 295 K, for the sum over their triangles, in our DFT code (18 atoms): 387 s on 16 vCPUs (Intel Xeon).", "LAK Fermi sheets at 295 K, for the sum over their triangles, in our DFT code, in which at least one calculation stopped for want of memory (18 atoms): 537 s on 16 vCPUs (Intel Xeon).", "LAK Fermi sheets at 295 K, for the sum over their triangles, in our DFT code (18 atoms): 583 s on 32 vCPUs (AMD EPYC).", "r²SCAN with spin–orbit coupling Fermi sheets at 295 K, for the sum over their triangles, in our DFT code, in which at least one calculation stopped for want of memory: 484 s on 16 vCPUs (Intel Xeon).", "r²SCAN with spin–orbit coupling Fermi sheets at 295 K, for the sum over their triangles, in our DFT code, in which at least one calculation stopped for want of memory: 779 s on 32 vCPUs (AMD EPYC).", "r²SCAN with spin–orbit coupling Fermi sheets at 295 K, for the sum over their triangles, in our DFT code (18 atoms): 411 s on 32 vCPUs (AMD EPYC)."]}